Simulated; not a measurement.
{"formula": "Ba2BiSbO6", "space_group": "C2/m", "property": "refractive index and optical absorption", "method": {"name": "r²SCAN by independent particles, moved to HSE06's gap, without excitons, local fields, phonons or spin–orbit coupling", "program": "dft", "known_error": "In our tests on 54 crystals with direct gaps over 1.2 eV, it missed the refractive index measured below the gap by 3% on average, while Abbe numbers were about a quarter too high, and absorption near the edge was often only half the measured."}, "notes": ["The onsets share the error of HSE06's gap. In our tests on 56 compounds of Tl, Pb or Bi, HSE06 without spin–orbit coupling missed the measured gap by 0.5 eV on average, and was usually too wide.", "Coordinates of k are in the reciprocal axes of the conventional cell.", "The remaining notes are on the crystal's structure and ground state.", "With spin–orbit coupling a gap in r²SCAN is usually too narrow, so it needn't be nearer the real one than the gap without."], "caution": "Some of these results are doubtful; see the notes after them.", "values": {"refractive_index_at_long_wavelengths": 2.15, "electronic_permittivity": 4.64, "refractive_index_at_589_nm": 2.23, "refractive_index_at_589_nm_by_polarisation": {"along b": 2.22, "at 21° from a": 2.23, "at 14° from c": 2.25}, "birefringence_at_long_wavelengths": 0.024, "birefringence_at_589_nm": 0.027, "abbe_number": 19, "onset_of_direct_absorption_at_1_per_μm_eV": 3.96, "onset_above_band_gap_eV": 1.15, "onset_of_direct_absorption_at_10_per_μm_eV": 3.98, "direct_absorption_at_589_nm_per_μm": 0, "efficiency_of_an_ideal_solar_cell_0.5_μm_thick_by_direct_absorption_percent": 0.0}, "structure": {"cell": {"a": 10.466, "b": 6.041, "c": 6.094, "beta": 125.32}, "sites": [["Ba", "4i", 0.2489, 0, 0.7459], ["Bi", "2a", 0, 0, 0], ["Sb", "2d", 0, 0.5, 0.5], ["O", "4i", 0.2692, 0, 0.2142], ["O", "8j", 0.0293, 0.2667, 0.2998]], "relaxed_in": "r²SCAN", "starting_structure": "a measured one from the Crystallography Open Database"}, "ground_state": {"method": "r²SCAN", "program": "dft", "energy_above_hull_meV_per_atom": 0, "magnetic_order": "none"}, "notes_on_the_results": {"notes": ["Every transition is moved up by 0.66 eV, which makes the least direct gap 3.96 eV, as in HSE06. The band gap in HSE06 is 2.81 eV, and without phonons nothing is absorbed between the two.", "The transition across r²SCAN's least direct gap, at a point near k = (0.11, 0, −0.52), is allowed: its Kane energy 2|p|²/m is 2.7 eV, as a mean over polarisations.", "Up to 11 eV, the mean ε₂, smoothed, has peaks of 4.5 at 4.3 eV, 5.5 at 5.8 eV, 4.3 at 7.6 eV and 5.7 at 9.4 eV.", "Sunlight (AM1.5G) offers 3.0 mA/cm² above the band gap of 2.81 eV, of which a film 500 nm thick on a mirror, with no reflection at its front, absorbs 0.0. With only the radiative loss of a perfect absorber with that gap, a film's efficiency would be 0.0%. That counts only direct absorption. With so indirect a gap a real film also absorbs with a phonon's help, as silicon does, and could be far more efficient.", "Spin–orbit coupling, which is left out, narrows the least direct gap by 0.28 eV, and may move the onsets by as much.", "The remaining notes are on the crystal's structure and ground state.", "Without spin–orbit coupling, a wide gap in r²SCAN of an oxide of Bi is typically within about 10% of the measured edge of absorption."]}, "run_times": {"this_property": ["HSE06 single point with band energies (10 atoms, 4×4×4 k-mesh, bands at 3 k-points): 50 s on 16 vCPUs (AMD EPYC).", "r²SCAN single point with independent-particle optics, 2 runs (10 atoms, 5×5×5 k-mesh): 11 s (1 k-point for the optics, 27 empty bands) and 9.8 min (43 empty bands) on 4 vCPUs (AMD EPYC).", "Together these used 53 vCPU-minutes."]}}